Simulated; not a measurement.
{"formula": "Li4AlSbO6", "space_group": "C2", "property": "orbital make-up of the electronic states", "method": {"name": "r²SCAN, with Löwdin's projections of the states", "program": "our DFT code", "known_error": "In our tests on 61 crystals, our DFT code and VASP agreed within 0.05 eV on a centre and 1 point on a share nine times in ten, but another choice of orbitals often changes a share by 10 to 60% of itself, and typically moves a centre by 0.1 eV, or by 0.3 for an early metal's d and 0.7 for a metal's p."}, "notes": ["Our DFT code projects the states on free atoms' orbitals, made orthogonal by Löwdin's method, and our own script averages over energy, so counts and shares are approximate.", "A shell's centre is the mean energy of the middle 80% of its filled states, over all its element's atoms, and its marks are the means around their 10% and 90% points. Its count includes its share of the bonds, so a formally empty shell has one too.", "What a shell has below the lowest energy that is counted, as in the 2s bands of N, O and F, is left out, so its count can be short.", "Energies are from the valence-band top, and states are counted down to −12 eV, or −17 for Sb 5s. A shell may have gaps between its marks, so its centre is a mean and needn't be a level. Weight in a distant band can pull a mark far out, and the centre too.", "The shares of the highest filled and the lowest empty state are means over any states that are degenerate with them. Those within 0.3 eV can differ, since a flatter band nearby can outweigh that state.", "These states are calculated without spin–orbit coupling, which would split Sb 5p.", "The remaining notes are on the crystal's structure and ground state.", "The gap in r²SCAN is typically 20 to 30% too narrow, by our tests."], "caution": "Some of these results are doubtful; see the notes after them.", "structure": {"cell": {"a": 5.055, "b": 8.755, "c": 5.095, "beta": 109.28}, "sites": [["Li", "2a", 0, 0, 0], ["Li", "2a", 0, 0.3186, 0], ["Li", "2a", 0, 0.6762, 0], ["Li", "2b", 0, 0.1615, 0.5], ["Al", "2b", 0, 0.8297, 0.5], ["Sb", "2b", 0, 0.4953, 0.5], ["O", "4c", 0.2173, 0.6664, 0.728], ["O", "4c", 0.2393, 0.8387, 0.2745], ["O", "4c", 0.2477, 0.9808, 0.7248]], "relaxed_in": "r²SCAN", "starting_structure": "a calculated one from the Open Quantum Materials Database"}, "values": {"filled_shells": {"Al 3p": {"electrons_per_atom": 0.7, "centre_eV": -3.26, "lower_mark_eV": -4.8, "upper_mark_eV": -1.6}, "Sb 5s": {"electrons_per_atom": 0.7, "centre_eV": -7.27, "lower_mark_eV": -7.5, "upper_mark_eV": -6.6}, "Sb 5p": {"electrons_per_atom": 1.1, "centre_eV": -4.17, "lower_mark_eV": -4.8, "upper_mark_eV": -2.4}, "O 2p": {"electrons_per_atom": 5.2, "centre_eV": -1.91, "lower_mark_eV": -4.6, "upper_mark_eV": -0.4}}, "shares_within_0.3_eV_of_the_valence_band_top_percent": {"O 2p": 98, "the rest": 2}, "shares_within_0.3_eV_of_the_conduction_band_bottom_percent": {"O 2p": 29, "Sb 5s": 25, "the rest": 46}, "shares_of_the_highest_filled_state_percent": {"O 2p": 99, "the rest": 1}, "shares_of_the_lowest_empty_state_percent": {"O 2p": 25, "Sb 5s": 23, "the rest": 52}}, "ground_state": {"method": "r²SCAN", "program": "our DFT code", "energy_above_hull_meV_per_atom": 0, "magnetic_order": "none"}, "notes_on_the_results": {"notes": ["The rest of the states lies in shells that aren't named, such as most elements' outer s, or in no orbital, as between the atoms. At the conduction-band bottom it is so large that the named shells are a poor description. Most metals' empty p shells aren't projected on, so their neighbours' counts and shares take in part of that weight."]}, "run_times": {"this_property": ["Our DFT code, r²SCAN single point with density of states (12 atoms, 180 k-points, 2,028-point k-mesh for the density of states): 35 s on 16 vCPUs (Intel Xeon)."]}}